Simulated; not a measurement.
{"formula": "CaBiO3", "space_group": "R3", "property": "second-order optical susceptibility", "method": {"name": "r²SCAN perturbation theory to third order, for the electrons at low frequency with the ions held", "program": "The DFT code, with our own scripts for the figures over directions", "known_error": "In our tests on 17 crystals with gaps over 1.5 eV in r²SCAN, a main entry was typically 15% from the one measured with infrared light and at worst 3 times it, in NaNO₂, and small entries were far rougher."}, "notes": ["The response has local fields but no excitons, and keeps r²SCAN's own gap, which is about 2.0 eV on its k-mesh, though a mesh can miss the band edges.", "d is half of χ⁽²⁾, in Voigt's notation with x along a and z along c. Symmetry, and Kleinman's at low frequency, gives the entries that aren't listed, and all change sign in the inverted crystal.", "A powder's d is Kurtz and Perry's root mean square over orientations, which ignores phase matching. The largest d is a size, without its sign.", "Where a cation has a lone pair, as Pb, Bi and Sn can, r²SCAN can greatly overstate the polar distortion, as it did in PbTiO₃ and Sn₂P₂S₆.", "The tests that give the known error had no compound of Bi.", "The values leave out spin–orbit coupling.", "The remaining notes are on the crystal's structure and ground state.", "The gap in r²SCAN is typically 20 to 30% too narrow, by our tests."], "caution": "The crystal's structure or ground state is in some doubt; see the notes after the results.", "structure": {"cell": {"a": 5.853, "c": 15.031}, "sites": [["Ca", "3a", 0, 0, 0], ["Ca", "3a", 0, 0, 0.2766], ["Bi", "3a", 0, 0, 0.4905], ["Bi", "3a", 0, 0, 0.78], ["O", "9b", 0.0572, 0.7138, 0.5566], ["O", "9b", 0.0695, 0.3779, 0.0656]], "relaxed_in": "r²SCAN", "starting_structure": "a calculated one from the Open Quantum Materials Database"}, "values": {"powder_d_pm_per_V": 10.1, "largest_d_with_pump_and_harmonic_polarised_alike_pm_per_V": 13.5, "light_polarised_for_that_d": "at θ = 82° from z and φ = 27° from x", "d_pm_per_V": {"d22": 13.0, "d33": -8.79, "d11": -2.06, "d31": -1.66}, "refractive_indices_for_light_polarised": {"across c": 2.241, "along c": 2.009}, "miller_ratio_pm_per_V": 0.201}, "ground_state": {"method": "r²SCAN", "program": "dft", "energy_above_hull_meV_per_atom": 12, "magnetic_order": "none"}, "notes_on_the_results": {"notes": ["Miller's ratio is the powder's d over the cube of the mean linear susceptibility. The run bounds its own numerical error at 0.06 pm/V in an entry of d.", "The remaining notes are on the crystal's structure and ground state.", "Another structure of this formula, one from OQMD in space group R3 too but with its atoms arranged differently, lies 12 meV per atom below the crystal."]}, "run_times": {"this_property": ["r²SCAN DFPT Raman tensors and χ⁽²⁾ with their ground state (10 atoms, 4×4×4 k-mesh, further k-points of its own for the field's response): 29 s on 16 vCPUs (AMD EPYC)."]}}